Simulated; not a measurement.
{"material": "amorphous In₉₂W₈ oxide", "family": "amorphous oxide semiconductors", "design": {"base": "In", "second": "W", "second_percent": 8, "third": null, "third_percent": 0, "fourth": null, "fourth_percent": 0}, "nominal_atomic_percent": {"In": 35.11, "O": 61.83, "W": 3.05}, "method": "One cell of this glass, which learned potentials quenched from the melt and DFT then relaxed. One cell's values scatter about the glass's. Springs kept the hot anions from pairing. So fast a quench leaves more disorder than a real glass has, and the composition may really crystallise or unmix. VASP then calculated the cells in r²SCAN+rVV10 at one k-point, without spin. A cell counts as relaxed if no force is over 0.15 eV/Å. A learned potential proposes how the ions follow a strain or a field, and directions in which it slides are pinned. That can leave one cell's modulus a fifth too high. The moduli are Voigt's averages, an upper bound. Neighbours are counted within 1.32 times the cation's usual distance to its three nearest anions, and their means are over the cations. The mean bond length averages each kind of bond's median. The formation energy is from the elements' crystals and molecules, whose runs had their own cutoff and k-meshes, with no correction. The electrons' responses are plain r²SCAN's. ε∞ is from our DFT code, by perturbation theory on a 3×3×3 mesh, with the cells as VASP had relaxed them. The ions' part of κ is VASP's, with Born charges from a finite field at one k-point. The spectrum is VASP's, of independent electrons on a 3×3×3 mesh, with the empty bands raised by HSE06's shift. Tauc's line is fitted where α is 30,000 to 200,000 per cm, and no gap is given where it ends well below the cells' lowest transitions. The index is at 633 nm, from our DFT code's ε∞, with that spectrum's dispersion.", "check_against_measurements": {"summary": "Against measurements on dense films and bulk glasses of oxides and oxynitrides, this method's mean error, and its root-mean-square error in a change, were: density 1% low and 5% (45 cases); Young's modulus 18% low and 21% (29 cases); index 1% high and 3% (34 cases); dielectric constant κ 3% low and 37% (76 cases); Tauc gap 13% low and 23% (31 cases, and 1 with no value). Over amorphous materials of all sorts, they were 1% high and 2% for 50 bond lengths, and 1% high and 13% for 53 coordination numbers. No formation energy or thermal conductivity was compared. Those cases had ε∞ from VASP's finite field at one k-point, so the index and κ with our DFT code's ε∞ haven't been compared with measurements.", "properties": {"density": {"bar": "met", "least_change_taken_as_resolved": "12%"}, "Young's modulus": {"bar": "missed, with an error in a change of 21% (23% among films), against a bar of 11% and 64% for predicting no change", "least_change_taken_as_resolved": "26%"}, "refractive index": {"bar": "missed, with an error in a change of 4.1% among films, against a bar of 3.5% and 19% for predicting no change", "least_change_taken_as_resolved": "7%"}, "dielectric constant κ": {"bar": "missed, with an error in a change of 37% (45% among films), against a bar of 15% and 90% for predicting no change", "least_change_taken_as_resolved": "57%"}, "mean bond length": {"bar": "missed, with an error in a change of 2.7% among films, against a bar of 2% and 22% for predicting no change", "least_change_taken_as_resolved": "4%"}, "mean coordination number": {"bar": "missed, with an error in a change of 13% (15% among films), against a bar of 10% and 69% for predicting no change", "least_change_taken_as_resolved": "17%"}}}, "atoms_in_the_cell": {"In": 34, "O": 60, "W": 3}, "density_g_per_cm3": 7.12, "youngs_modulus_gpa": 118.413, "mean_coordination": 5.757, "mean_bond_length_angstrom": 2.142, "formation_energy_ev_per_atom": -1.846, "static_dielectric_constant": 17.055, "refractive_index": 2.221, "tauc_gap_ev": 2.578, "bulk_modulus_gpa": 118.071, "shear_modulus_gpa": 44.421, "electronic_dielectric_constant": 4.642, "hse06_gap_between_levels_at_gamma_ev": 2.56, "failures": [], "structure_from_the_learned_potential": {"cubic_cell_side_angstrom": 10.826, "positions_angstrom": {"In": [[1.104, 3.247, 4.862], [8.293, 0.566, 10.666], [0.296, 1.958, 7.979], [10.22, 8.371, 1.746], [3.284, 6.007, 5.475], [7.283, 2.144, 2.504], [5.541, 9.421, 9.199], [2.999, 3.848, 7.682], [7.662, 5.389, 2.1], [8.292, 3.157, 5.833], [6.094, 5.518, 8.086], [3.132, 0.921, 9.904], [0.49, 8.818, 6.302], [4.904, 0.364, 1.708], [1.649, 6.269, 2.485], [10.094, 3.264, 2.158], [6.193, 2.013, 8.275], [3.004, 0.282, 6.73], [4.353, 3.554, 3.403], [6.134, 6.285, 4.541], [5.209, 3.594, 0.001], [8.496, 0.12, 7.22], [10.729, 5.481, 7.675], [8.153, 7.843, 6.866], [8.103, 7.557, 10.091], [1.701, 1.224, 2.178], [9.923, 5.936, 4.508], [7.004, 8.69, 2.049], [1.649, 4.174, 10.468], [6.234, 0.133, 4.896], [8.518, 4.112, 9.661], [4.881, 6.553, 0.645], [2.569, 8.961, 0.643], [0.033, 9.847, 9.358]], "O": [[2.626, 2.445, 3.619], [8.085, 6.529, 3.856], [7.072, 0.044, 8.896], [9.61, 9.203, 7.705], [10.287, 10.175, 5.058], [4.823, 3.624, 8.627], [3.994, 1.971, 0.686], [4.456, 7.682, 4.837], [10.818, 1.759, 3.676], [8.159, 0.897, 4.106], [6.016, 3.862, 1.985], [9.092, 1.458, 1.656], [8.771, 9.497, 2.884], [10.111, 7.048, 6.308], [0.249, 10.405, 2.314], [9.773, 0.845, 9.173], [6.186, 8.266, 0.162], [3.526, 7.415, 10.146], [9.648, 1.694, 6.533], [3.392, 7.954, 2.376], [6.881, 0.07, 1.314], [1.242, 8.118, 8.971], [0.971, 2.824, 1.029], [0.192, 7.405, 3.485], [3.134, 5.373, 3.487], [10.53, 3.776, 8.985], [3.811, 8.871, 7.99], [3.077, 10.454, 2.47], [6.836, 1.587, 6.329], [0.349, 4.656, 3.304], [5.476, 1.61, 3.426], [7.075, 2.501, 10.245], [1.811, 5.503, 8.813], [4.17, 10.5, 5.178], [5.004, 4.615, 5.131], [1.535, 10.615, 10.678], [8.977, 4.413, 0.848], [1.2, 10.511, 7.533], [7.369, 9.605, 6.016], [4.056, 6.06, 7.599], [7.052, 6.171, 6.363], [1.086, 7.479, 0.865], [4.237, 10.107, 10.738], [4.394, 0.744, 8.227], [3.512, 4.869, 0.542], [9.319, 9.302, 10.711], [2.003, 2.154, 6.54], [8.31, 3.665, 3.651], [5.952, 6.692, 2.425], [2.089, 9.117, 4.704], [10.081, 4.319, 5.905], [1.84, 4.722, 6.194], [2.097, 2.564, 9.151], [7.484, 3.789, 7.791], [8.489, 7.207, 1.281], [6.751, 7.815, 8.477], [2.032, 7.373, 6.645], [5.529, 9.588, 3.289], [6.323, 5.418, 10.245], [9.018, 6.114, 8.885]], "W": [[3.652, 9.074, 3.892], [9.752, 0.119, 3.574], [2.799, 7.407, 8.408]]}}, "structure_relaxed_by_dft": {"cubic_cell_side_angstrom": 10.809, "positions_angstrom": {"In": [[1.105, 3.235, 4.853], [8.284, 0.56, 10.657], [0.306, 1.953, 7.966], [10.209, 8.356, 1.753], [3.267, 6.0, 5.458], [7.266, 2.157, 2.475], [5.534, 9.396, 9.186], [3.013, 3.831, 7.652], [7.65, 5.384, 2.096], [8.281, 3.165, 5.825], [6.094, 5.508, 8.082], [3.131, 0.918, 9.879], [0.483, 8.811, 6.296], [4.9, 0.356, 1.697], [1.665, 6.255, 2.468], [10.086, 3.261, 2.153], [6.189, 2.002, 8.273], [3.006, 0.261, 6.724], [4.336, 3.536, 3.397], [6.128, 6.259, 4.542], [5.189, 3.596, 0.007], [8.486, 0.12, 7.201], [10.72, 5.479, 7.66], [8.134, 7.825, 6.842], [8.097, 7.547, 10.07], [1.703, 1.208, 2.136], [9.912, 5.934, 4.493], [7.0, 8.667, 2.054], [1.628, 4.169, 10.439], [6.228, 0.153, 4.886], [8.517, 4.091, 9.645], [4.864, 6.55, 0.663], [2.553, 8.937, 0.639], [0.031, 9.84, 9.352]], "O": [[2.608, 2.431, 3.59], [8.075, 6.552, 3.85], [7.067, 0.039, 8.885], [9.586, 9.184, 7.707], [10.254, 10.177, 5.069], [4.826, 3.626, 8.62], [3.974, 1.97, 0.69], [4.455, 7.666, 4.833], [10.786, 1.77, 3.683], [8.134, 0.919, 4.095], [5.992, 3.873, 1.982], [9.092, 1.441, 1.671], [8.757, 9.489, 2.879], [10.093, 7.043, 6.294], [0.259, 10.383, 2.323], [9.764, 0.859, 9.176], [6.179, 8.249, 0.164], [3.525, 7.409, 10.129], [9.635, 1.703, 6.529], [3.366, 7.923, 2.373], [6.876, 0.059, 1.313], [1.23, 8.115, 8.943], [0.96, 2.809, 1.007], [0.22, 7.404, 3.488], [3.13, 5.342, 3.48], [10.531, 3.773, 8.979], [3.799, 8.878, 7.972], [3.077, 10.428, 2.47], [6.821, 1.598, 6.32], [0.357, 4.657, 3.287], [5.464, 1.613, 3.407], [7.056, 2.485, 10.261], [1.822, 5.502, 8.796], [4.176, 10.495, 5.168], [4.984, 4.588, 5.146], [1.53, 10.616, 10.685], [8.953, 4.386, 0.844], [1.191, 10.52, 7.54], [7.35, 9.584, 5.998], [4.058, 6.066, 7.584], [7.062, 6.125, 6.354], [1.07, 7.438, 0.84], [4.223, 10.086, 10.716], [4.401, 0.75, 8.211], [3.484, 4.871, 0.547], [9.304, 9.292, 10.708], [2.025, 2.145, 6.515], [8.288, 3.683, 3.635], [5.94, 6.682, 2.432], [2.095, 9.126, 4.729], [10.065, 4.317, 5.893], [1.823, 4.717, 6.186], [2.106, 2.564, 9.133], [7.48, 3.77, 7.795], [8.489, 7.182, 1.274], [6.733, 7.788, 8.45], [2.019, 7.35, 6.632], [5.517, 9.569, 3.287], [6.319, 5.41, 10.249], [9.014, 6.094, 8.879]], "W": [[3.653, 9.066, 3.886], [9.732, 0.14, 3.566], [2.797, 7.391, 8.391]]}}, "run_times": ["melt and quench on the learned potential PET-MAD-S 1.6, 4 runs (97 to 102 atoms): 2,312 to 2,880 s each on 16 vCPUs (AMD EPYC, Intel Xeon).", "melt and quench on the learned potential PET-MAD-S 1.6, 2 runs (97 atoms): 5,518 to 7,030 s each on 4 vCPUs (AMD EPYC, Intel Xeon).", "r²SCAN response to a field in our DFT code, 4 runs (97 to 102 atoms): 29 to 45 s each on one H100."]}